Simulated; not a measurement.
{"material": "GaN with Y on 8.33% of the cation sites, as a (0001) film at 0% biaxial strain", "series": ["GaN with 4 X on cation sites, in a cell of 48 formula units, as a film at 0% strain: the element X changes", "Wurtzites with 4 Y on cation sites, in a cell of 48 formula units, as a film at 0% strain: the host changes", "GaN with n Y on cation sites, in a cell of 48 formula units, as a film at 0% strain: the number n changes", "GaN with 4 Y on cation sites, in a cell of 48 formula units, as a film: the strain changes"], "method": "Plane-wave PAW DFT in our DFT code, with static nuclei, in a neutral periodic cell of 48 formula units, Ga44Y4N48. Structures were searched with the learned potential PET-MAD, which also proposed the steps, and relaxed on r²SCAN+rVV10's forces at the k-point (¼, ¼, ¼). Values in r²SCAN, PBEsol and LDA are each relaxed again in that functional, on its own lattice, and HSE06's are single points on the r²SCAN+rVV10 structures. Energies, gaps and charges are taken on four k-points that include Γ, after a search for lower electronic states, which also tries spin in the main method, and in the others if the gap is narrow. A gap is between the last filled and the first empty level there, a defect's included. The smooth cutoff is centred at 570 eV, or 510 eV in HSE06. The film is a bulk cell with no surfaces, whose plane is held at this strain from the same composition's stress-free wurtzite phase (positive is tensile). Its height is free. The cations are in one fixed quasi-random arrangement. Coordinations are Hoppe's effective ones, with their weighted bond lengths. The dopants' and vacancies' sites aren't searched again in the reversed state, so it can differ in energy. Uniform reversal is a climbing elastic band on which the columns of atoms along c are held in step. The atoms are otherwise free. A barrier is its top over the starting state. That top wasn't tested for a second unstable direction, so a lower way may lie beside it. The polarisation is half the charge that a reversal moves along c, by Berry phases. Those phases, and the images' and the reversed state's energies, are at (¼, ¼, ¼). The steepest slope is the field along c at which the band's own path would run downhill throughout. Nothing is relaxed in a field, so it only estimates the intrinsic coercive field. Real films switch by nuclei and moving walls, at lower fields. The free path holds no atoms, and its barrier depends on the cell's size. It was searched with PET-MAD, on which its way between the saddles rests. The other methods have only the saddle that is highest in the main one.", "known_errors": ["The checks against measurements give mean differences, for r²SCAN+rVV10 unless another method is named. Our marks were set beforehand. A value's is in brackets, and changes between compositions or stresses have to be within 50% of their size, with 80% going the right way.", "The polarisation, against the remanent one of AlScN, AlBN, AlYN, AlGdN, GaScN and ZnMgO films: 7% off on 15 values (mark 10%); the changes are 37% off; 6 of 6 go the right way. This met our marks.", "The steepest slope of a uniform reversal's energy against its polarisation, in stress-free cells, against alloy films' coercive fields: 4.0 times as large on 9 values (mark 50%). This missed our marks. In clamped AlScN it's 6 times. Films switch by nuclei and moving walls.", "That slope's relative changes, against those of coercive fields: the changes are 39% off; 12 of 14 go the right way. This met our marks.", "Barriers have no measured values. Other dopants weren't checked, nor the effects of vacancies.", "VASP's r²SCAN+rVV10 differs by 1% on 6 barriers (of 228 meV per formula unit on average).", "In undoped crystals, on 24 barriers (of 409 meV per formula unit on average), the differences from the RPA are 3% for r²SCAN+rVV10, 4% for r²SCAN, 8% for PBEsol, 4% for LDA and 2% for HSE06.", "The free path is searched twice, the second time harder, and the lower sound one is kept. ", "Our DFT code warns that the Berry phases' mesh is coarse, but 2×2×4 k-points changed 7 polarisations by 0.2% at most.", "Another quasi-random arrangement of the dopants changed 12 uniform barriers by 4% on average, and 19 meV per formula unit at most."], "starting_state": {"r²SCAN+rVV10": {"a_A": 3.232, "c_A": 5.211, "c_over_a": 1.612, "mean_u": 0.3794, "least_and_most_buckling_of_a_column_A": [0.48, 0.68], "volume_per_cation_site_A3": 23.56, "by_element": {"Ga": {"coordination": 4.0, "bond_A": 1.952, "bader_charge_e": 1.65}, "Y": {"coordination": 4.0, "bond_A": 2.2, "bader_charge_e": 2.0}, "N": {"coordination": 3.9, "bond_A": 1.961, "bader_charge_e": -1.68}}, "mean_stress_in_the_plane_GPa": 0.0}, "gap_eV": {"r²SCAN+rVV10": 2.35, "HSE06": 3.21}}, "uniform_reversal": {"by the layered hexagonal structure": {"motion": "Each buckled layer flattens, and buckles the other way.", "barrier_meV_per_formula_unit": {"r²SCAN+rVV10": 507.9, "r²SCAN": 499.2, "PBEsol": 481.0, "LDA": 505.9, "HSE06": 505.6}, "polarisation_uC_per_cm2": {"r²SCAN+rVV10": 127.2, "r²SCAN": 126.6, "PBEsol": 127.0, "LDA": 129.5}, "steepest_slope_as_a_field_there_and_back_MV_per_cm": {"r²SCAN+rVV10": [41.4, 41.5], "r²SCAN": [40.7, 40.7], "PBEsol": [39.3, 39.3], "LDA": [41.6, 41.7]}, "reversed_state's_energy_meV_per_formula_unit": {"r²SCAN+rVV10": 0.4, "r²SCAN": 0.4, "PBEsol": 0.3, "LDA": 0.3}, "r²SCAN+rVV10": {"anions'_mean_travel_against_the_cations_A": 1.256, "effective_charge_of_an_anion_over_that_travel_e": -2.98, "images": {"charge_switched_uC_per_cm2": [0.0, 1.2, 6.0, 23.9, 52.1, 88.4, 127.3, 165.7, 201.4, 229.0, 246.0, 253.1, 254.4], "energy_meV_per_formula_unit": [0.0, 1.3, 11.2, 80.5, 247.8, 433.1, 508.5, 434.5, 253.6, 89.0, 17.8, 2.0, 0.4], "largest_force_left_eV_per_A": 0.06}}, "top": {"r²SCAN+rVV10": {"a_A": 3.232, "c_A": 5.115, "c_over_a": 1.583, "mean_u": 0.5001, "least_and_most_buckling_of_a_column_A": [-0.01, 0.01], "volume_per_cation_site_A3": 23.13, "by_element": {"Ga": {"coordination": 3.1, "bond_A": 1.856, "bader_charge_e": 1.68}, "Y": {"coordination": 4.3, "bond_A": 2.181, "bader_charge_e": 2.0}, "N": {"coordination": 3.0, "bond_A": 1.86, "bader_charge_e": -1.71}}, "mean_stress_in_the_plane_GPa": -16.4}, "gap_eV": {"r²SCAN+rVV10": 2.26, "HSE06": 3.08}}}}, "lowest_free_path_found": {"search": "PET-MAD relaxed 10 paths, towards 1 reversed state. The one that was kept, by its r²SCAN+rVV10 top, began as the route by the layered hexagonal structure, taken by single columns. It has 20 high summits in PET-MAD, of which r²SCAN+rVV10 refined 1.", "barrier_meV_per_formula_unit": {"r²SCAN+rVV10": 101.9, "r²SCAN": 95.6, "PBEsol": 95.8, "LDA": 102.9, "HSE06": 93.1}, "r²SCAN+rVV10": {"barrier_eV_per_cell": 4.89, "barrier_over_the_lowest_uniform_one": 0.2, "columns_at_the_top": {"under a fifth of the way": 10, "on their way": 1, "over four fifths of the way": 13}}, "top": {"r²SCAN+rVV10": {"a_A": 3.232, "c_A": 5.328, "c_over_a": 1.649, "mean_u": 0.5148, "least_and_most_buckling_of_a_column_A": [-0.72, 0.73], "volume_per_cation_site_A3": 24.09, "by_element": {"Ga": {"coordination": 3.9, "bond_A": 1.946, "bader_charge_e": 1.66}, "Y": {"coordination": 4.0, "bond_A": 2.209, "bader_charge_e": 2.01}, "N": {"coordination": 3.8, "bond_A": 1.954, "bader_charge_e": -1.69}}, "mean_stress_in_the_plane_GPa": -0.7}, "gap_eV": {"r²SCAN+rVV10": 2.16, "HSE06": 3.01}}}, "changes": {"from": "GaN with Y on 8.33% of the cation sites, stress-free", "the barrier to uniform reversal by the layered hexagonal structure, in meV per formula unit": {"r²SCAN+rVV10": 92.0, "r²SCAN": 77.0, "PBEsol": 89.3, "LDA": 99.1, "HSE06": 88.0, "methods_agree_on_the_sign": "yes"}, "the barrier on the lowest free path found, in meV per formula unit": {"r²SCAN+rVV10": 0.2, "r²SCAN": 0.1, "PBEsol": 0.2, "LDA": 0.3, "HSE06": 0.6, "methods_agree_on_the_sign": "too close to tell"}, "the polarisation that reverses by the layered hexagonal structure, in μC/cm²": {"r²SCAN+rVV10": 0.0, "r²SCAN": 0.0, "PBEsol": 0.0, "LDA": 0.0, "methods_agree_on_the_sign": "too close to tell"}}, "r²SCAN+rVV10_structure_at_the_top_by_the_layered_hexagonal_structure": {"cell_A": [[9.695, 0.0, 0.0], [0.0, 11.195, 0.0], [0.0, 0.0, 10.231]], "fractional_positions": {"Ga": "0.0015 0.0005 0.9760; 0.1670 0.2518 0.9752; 0.0024 0.1678 0.2107; 0.1640 0.4191 0.2151; 0.9914 0.0030 0.4621; 0.1582 0.2509 0.4630; 0.0000 0.1687 0.7306; 0.1619 0.4155 0.7160; 0.0016 0.5002 0.9715; 0.1653 0.7504 0.9676; 0.0028 0.6664 0.2145; 0.1645 0.9139 0.2129; 0.9892 0.4988 0.4675; 0.1561 0.7509 0.4697; 0.9990 0.6644 0.7273; 0.1603 0.9164 0.7211; 0.3321 0.9989 0.9695; 0.4991 0.2463 0.9687; 0.3299 0.1677 0.2144; 0.4977 0.4082 0.2196; 0.5073 0.2476 0.4733; 0.3279 0.1604 0.7268; 0.3322 0.4998 0.9650; 0.4997 0.7516 0.9613; 0.3300 0.6690 0.2080; 0.4975 0.9238 0.2169; 0.5078 0.7526 0.4788; 0.3285 0.6735 0.7275; 0.5018 0.9168 0.7262; 0.6679 0.9980 0.9642; 0.8338 0.2475 0.9736; 0.6668 0.1649 0.2088; 0.8354 0.4091 0.2033; 0.6756 0.0022 0.4780; 0.8334 0.2492 0.4669; 0.6730 0.1591 0.7305; 0.8397 0.4149 0.7385; 0.6674 0.4999 0.9697; 0.8352 0.7515 0.9718; 0.8365 0.9228 0.2186; 0.6756 0.4984 0.4739; 0.8372 0.7516 0.4721; 0.6739 0.6735 0.7244; 0.8396 0.9170 0.7233", "Y": "0.3315 0.9983 0.4700; 0.5046 0.4133 0.7228; 0.3288 0.5062 0.4645; 0.6662 0.6666 0.2205", "N": "0.0017 0.0046 0.2043; 0.1658 0.2515 0.2071; 0.9978 0.1649 0.4793; 0.1420 0.4107 0.4434; 0.0014 0.0030 0.7340; 0.1676 0.2519 0.7311; 0.0004 0.1678 0.9620; 0.1692 0.4183 0.9889; 0.9951 0.5020 0.2030; 0.1652 0.7469 0.2009; 0.9990 0.6606 0.4841; 0.1404 0.9094 0.4473; 0.0024 0.4982 0.7362; 0.1617 0.7540 0.7366; 0.9973 0.6670 0.9578; 0.1684 0.9169 0.9870; 0.3305 0.0028 0.2302; 0.4972 0.2450 0.2071; 0.3318 0.1892 0.4713; 0.5193 0.4105 0.4848; 0.3276 0.9943 0.7097; 0.5014 0.2238 0.7338; 0.3309 0.1640 0.9699; 0.4971 0.4154 0.9562; 0.3372 0.5018 0.2289; 0.4810 0.7637 0.2050; 0.3324 0.6960 0.4762; 0.5241 0.9120 0.4932; 0.3148 0.5099 0.7031; 0.5026 0.7474 0.7349; 0.3333 0.6650 0.9607; 0.4977 0.9190 0.9499; 0.6662 0.9980 0.2067; 0.8361 0.2450 0.2224; 0.6693 0.1641 0.4580; 0.8323 0.4130 0.4715; 0.6731 0.9956 0.7357; 0.8316 0.2499 0.7183; 0.6681 0.1655 0.9815; 0.8353 0.4132 0.9703; 0.6649 0.4777 0.1986; 0.8542 0.7617 0.2402; 0.6686 0.6630 0.4617; 0.8337 0.9174 0.4723; 0.6891 0.5129 0.7440; 0.8376 0.7535 0.7035; 0.6688 0.6696 0.9825; 0.8353 0.9155 0.9697"}}, "run_times": ["one route's r²SCAN+rVV10 relaxations and elastic bands in our DFT code, with starts and steps from PET-MAD (96 atoms): 989 s on 8 vCPUs (Intel Xeon).", "a search for paths with PET-MAD, and its r²SCAN+rVV10 saddles in our DFT code, 2 runs (96 atoms): 1,914 to 6,614 s each on 16 vCPUs (AMD EPYC, Intel Xeon).", "r²SCAN+rVV10 single points in our DFT code, with a search for lower electronic states and Bader charges (96 atoms): 967 s on 8 vCPUs (Intel Xeon).", "the phases, bands and saddle relaxed again in r²SCAN, in our DFT code, with steps from PET-MAD (96 atoms): 1,016 s on 8 vCPUs (Intel Xeon).", "r²SCAN single points in our DFT code, with a search for lower electronic states (96 atoms): 742 s on 8 vCPUs (Intel Xeon).", "the phases, bands and saddle relaxed again in PBEsol, in our DFT code, with steps from PET-MAD (96 atoms): 401 s on 8 vCPUs (Intel Xeon).", "PBEsol single points in our DFT code, with a search for lower electronic states (96 atoms): 150 s on 8 vCPUs (Intel Xeon).", "the phases, bands and saddle relaxed again in LDA, in our DFT code, with steps from PET-MAD (96 atoms): 423 s on 8 vCPUs (AMD EPYC).", "LDA single points in our DFT code, with a search for lower electronic states (96 atoms): 116 s on 8 vCPUs (Intel Xeon).", "HSE06 single points in our DFT code, with a search for lower electronic states (96 atoms): 1,453 s on 16 vCPUs (AMD EPYC).", "r²SCAN+rVV10 single points in our DFT code, with a search for lower electronic states and Berry phases (96 atoms): 584 s on 8 vCPUs (AMD EPYC).", "r²SCAN single points in our DFT code, with a search for lower electronic states and Berry phases (96 atoms): 581 s on 8 vCPUs (AMD EPYC).", "PBEsol single points in our DFT code, with a search for lower electronic states and Berry phases (96 atoms): 165 s on 8 vCPUs (Intel Xeon).", "LDA single points in our DFT code, with a search for lower electronic states and Berry phases (96 atoms): 168 s on 8 vCPUs (AMD EPYC)."]}